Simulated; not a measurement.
{"formula": "Ag4Mo2O9", "space_group": "P-1", "property": "band gap", "method": {"name": "HSE06, without phonons or spin–orbit coupling", "program": "dft", "known_error": "In our tests HSE06 left no gap in two magnets that are measured to have one of about 1 eV or more."}, "notes": ["The calculation keeps the crystal's symmetry, so it could miss a gap that needs orbitals or charges to order, or atoms to pair.", "The remaining notes are on the crystal's structure and ground state.", "Without a U, r²SCAN can turn an insulating oxide or halide with moments into a metal.", "r²SCAN can give a metal moments that are too large, or that the real one lacks, and can choose the wrong order."], "caution": "Some of these results are doubtful; see the notes after them.", "values": {"band_gap_eV": 0.0, "sizes_of_the_largest_moments_within_atomic_spheres_μB": {"Ag": 0.18, "O": 0.11}}, "structure": {"cell": {"a": 5.434, "b": 5.47, "c": 14.694, "alpha": 92.82, "beta": 90.2, "gamma": 115.41}, "sites": [["Ag", "2i", 0.1478, 0.3778, 0.2504], ["Ag", "2i", 0.1456, 0.3265, 0.5035], ["Ag", "2i", 0.1412, 0.3368, 0.7503], ["Ag", "2i", 0.1693, 0.3309, 0.0004], ["Mo", "2i", 0.4815, 0.9924, 0.1399], ["Mo", "2i", 0.4926, 0.0156, 0.3605], ["O", "2i", 0.1945, 0.7025, 0.0898], ["O", "2i", 0.214, 0.7358, 0.4043], ["O", "2i", 0.2275, 0.0215, 0.2497], ["O", "2i", 0.2098, 0.9866, 0.5919], ["O", "2i", 0.2257, 0.0192, 0.9082], ["O", "2i", 0.283, 0.7648, 0.7487], ["O", "2i", 0.4724, 0.2796, 0.0927], ["O", "2i", 0.4866, 0.3122, 0.4139], ["O", "2i", 0.5039, 0.7467, 0.2482]], "relaxed_in": "r²SCAN", "starting_structure": "a calculated one from the Alexandria database"}, "ground_state": {"method": "r²SCAN", "program": "dft", "energy_above_hull_meV_per_atom": 51, "band_gap_eV": 0.0, "magnetic_order": "ferromagnetic", "kind_of_order_is_decided_in_this_method": false}, "notes_on_the_results": {"notes": ["Neither spin has a gap at the Fermi level in HSE06.", "HSE06's run for the gap ends with other moments than the ground state's: the net moment per formula unit goes from 0.30 to 0.65 μB.", "The remaining notes are on the crystal's structure and ground state.", "The magnetic order is undecided, since the lowest states are too close to rank with confidence.", "The ground state's Fermi level lies about 0.8 eV below a gap of about 1.2 eV, with 4 holes between them for every 30 atoms."]}, "run_times": {"this_property": ["HSE06 single point with band energies (30 atoms, 50 k-points, bands at 9 k-points, spin-polarised): 3.5 min on 32 vCPUs (AMD EPYC).", "PBEsol+U single point (30 atoms, 9 k-points, spin-polarised): 22 s on 4 vCPUs (AMD EPYC).", "HSE06 single point (30 atoms, 50 k-points, spin-polarised): 3.0 min on 32 vCPUs (AMD EPYC).", "Together these used 3.5 vCPU-hours."]}}